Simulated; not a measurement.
{"formula": "NaMnF3", "space_group": "Pnma", "property": "relaxed structure and ground state", "method": {"name": "RPBE", "program": "dft", "in_general": "The crystal is relaxed with density functional theory in a plane-wave PAW code, using RPBE, a GGA functional, with spin. DFT starts from a learned potential's guess (PET-MAD or PET-OMat) where that lies near the starting structure, and from the starting structure too where the guess goes far. A few collinear magnetic orders are tried wherever a moment survives, and the relaxation keeps the starting symmetry unless such an order lowers it. All this is at 0 K, for perfectly ordered crystals, without zero-point energy, spin–orbit coupling, a Hubbard U or long-range dispersion forces."}, "structure": {"cell": {"a": 5.92, "b": 8.286, "c": 5.72}, "sites": [["Na", "4c", 0.0531, 0.25, 0.5141], ["Mn", "4a", 0, 0, 0], ["F", "4c", 0.4504, 0.25, 0.3871], ["F", "8d", 0.1979, 0.5599, 0.3054]], "relaxed_in": "RPBE", "starting_structure": "a measured one from the Crystallography Open Database", "before_relaxation": {"space_group": "Pnma", "cell": {"a": 5.747, "b": 8.004, "c": 5.548}, "sites": [["Na", "4c", 0.0532, 0.25, 0.4926], ["Mn", "4a", 0, 0, 0], ["F", "4c", 0.4466, 0.25, 0.3792], ["F", "8d", 0.1935, 0.5578, 0.3124]]}}, "values": {"volume_Å3_per_atom": 14.03, "density_g_per_cm3": 3.19, "formation_energy_eV_per_atom": -2.487, "band_gap_eV": 2.64, "least_direct_gap_eV": 2.75, "magnetic_order": "antiferromagnetic", "net_spin_moment_μB_per_formula_unit": 0.0, "largest_atomic_spin_moment_μB": 4.22}, "measured": ["Measured at an unlisted temperature: a = 5.747 Å, b = 8.004 Å and c = 5.548 Å (Ricerca Scientifica 39, 21, 1969; COD 1527946). The relaxed volume is 9.9% larger. In the measured cell, the relaxed fractional coordinates put every atom within 0.12 Å of its measured place."], "notes_on_the_results": {"notes": ["Relaxed NaMnF₃: space group Pnma, 20 atoms in the primitive cell, 14.03 Å³ per atom, 3.19 g/cm³", "Neighbours: Na has 8 F at 2.37 to 2.96 Å [1 more F at 3.48 Å]. Mn has 6 F (4 at 2.16 and 2 at 2.19 Å) [MnF₆ octahedron]. F1 has 2 Mn at 2.19 Å and 2 Na at 2.37 and 2.46 Å. F2 has 2 Mn at 2.16 Å (144° apart) and 3 Na (1 at 2.40, 1 at 2.73 and 1 at 2.96 Å). The shortest Na–Mn distance is 3.36 Å.", "Formation energy: −2.487 eV per atom, from bcc Na (space group Im-3m), α-Mn (space group I-43m, taken as ferrimagnetic, unlike the real metal) and F₂ molecules.", "Magnetism: antiferromagnetic, with no net moment. Spins are opposed in all of the Mn–Mn pairs at 4.12 Å and in all at 4.14 Å. The spins form alternating (110) layers, 2.4 Å apart. The pairs that F bridges at over 140° are Mn–F–Mn at 4.12 Å (144°) and 4.14 Å (142°), all opposed. The moments within atomic spheres, whose radii are about 0.4 of each atom's shortest bond and so grow with it, are Mn ±4.22 μB.", "This is the lowest state found from 17 collinear starts. On the structure relaxed from parallel spins, rougher runs with fewer k-points give the states these energies in meV per Mn, by the share of Mn–Mn pairs that are opposed: this order (all at 4.12 Å, all at 4.14 Å and none at 5.72 Å), −41; all at 4.12 Å, half at 4.14 Å and none at 5.72 Å, −35; all at 4.12 Å, none at 4.14 Å and none at 5.72 Å, −29; half at 4.12 Å, all at 4.14 Å and none at 5.72 Å, −27; parallel, 0. With the full k-points, and relaxed only where that promised a gain, this state lies 41 meV per Mn below parallel spins. This order promised next to none, so its structure is the one to which the parallel start relaxed. The list leaves out further states, from −27 up.", "Band gap (RPBE): 2.64 eV, indirect, from the zone-boundary point k = (0, 0.5, 0.5) to Γ. The least direct gap is 2.75 eV, at Γ. Here k is in the reciprocal axes of the conventional cell."]}, "run_times": {"this_calculation": ["RPBE single point, 20 runs (spin-polarised): from 8 s (20 atoms, 36 k-points) to 36 s (40 atoms, 12 k-points, light settings) on 4 vCPUs, summing to 5.8 min.", "RPBE single point, 2 runs (20 atoms, 150 k-points, spin-polarised): 12 to 23 s each on 16 vCPUs (AMD EPYC).", "RPBE relaxation (20 atoms, 36 k-points, spin-polarised, 6 steps): 7 s on 16 vCPUs (Intel Xeon).", "RPBE single point with band energies, 3 runs (20 atoms, 150 k-points, spin-polarised): from 10 s (bands at 20 k-points) to 40 s (bands at 10 k-points) on 16 vCPUs, summing to 66 s.", "Together these used 52 vCPU-minutes."]}}